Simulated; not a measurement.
{"formula": "Cs2MgHgI6", "space_group": "P1", "property": "orbital make-up of the electronic states", "method": {"name": "r²SCAN+rVV10, with Löwdin's projections of the states", "program": "our DFT code", "known_error": "In our tests on 61 crystals, our DFT code and VASP agreed within 0.05 eV on a centre and 1 point on a share nine times in ten, but another choice of orbitals often changes a share by 10 to 60% of itself, and typically moves a centre by 0.1 eV, or by 0.3 for an early metal's d and 0.7 for a metal's p."}, "notes": ["Our DFT code projects the states on free atoms' orbitals, made orthogonal by Löwdin's method, and our own script averages over energy, so counts and shares are approximate.", "A shell's centre is the mean energy of the middle 80% of its filled states, over all its element's atoms, and its marks are the means around their 10% and 90% points. Its count includes its share of the bonds, so a formally empty shell has one too.", "Energies are from the valence-band top, and states are counted down to −17 eV. A shell may have gaps between its marks, so its centre is a mean and needn't be a level. Weight in a distant band can pull a mark far out, and the centre too.", "The shares of the highest filled and the lowest empty state are means over any states that are degenerate with them. Those within 0.3 eV can differ, since a flatter band nearby can outweigh that state.", "The empty d shell of Cs isn't projected on, so the other atoms' shares take in part of that weight.", "These states are calculated without spin–orbit coupling, which would split Cs 5p, Hg 5d and I 5p.", "The remaining notes are on the crystal's structure and ground state.", "The gap of a halide in r²SCAN+rVV10 is typically 25 to 35% too narrow, by our tests.", "With spin–orbit coupling a gap in r²SCAN+rVV10 is usually too narrow, so it needn't be nearer the real one than the gap without."], "caution": "Some of these results are doubtful; see the notes after them.", "structure": {"cell": {"a": 7.602, "b": 7.636, "c": 8.016, "alpha": 85.08, "beta": 84.66, "gamma": 83.49}, "sites": [["Cs", "1a", 0, 0, 0], ["Cs", "1a", 0.3344, 0.65, 0.5041], ["Mg", "1a", 0.7058, 0.5057, -0.0026], ["Hg", "1a", 0.8617, 0.3936, 0.4952], ["I", "1a", 0.0642, 0.5039, 0.9612], ["I", "1a", 0.163, 0.1634, 0.5139], ["I", "1a", 0.5042, 0.8155, 0.022], ["I", "1a", 0.6032, 0.2922, 0.7728], ["I", "1a", 0.6334, 0.2692, 0.2688], ["I", "1a", 0.8318, 0.7566, 0.4699]], "relaxed_in": "r²SCAN+rVV10", "starting_structure": "a calculated one from the Alexandria database"}, "values": {"filled_shells": {"Cs 5p": {"electrons_per_atom": 6.0, "centre_eV": -7.37, "lower_mark_eV": -7.4, "upper_mark_eV": -7.3}, "Hg 5d": {"electrons_per_atom": 10.0, "centre_eV": -5.99, "lower_mark_eV": -6.1, "upper_mark_eV": -5.3}, "I 5p": {"electrons_per_atom": 5.6, "centre_eV": -1.12, "lower_mark_eV": -2.7, "upper_mark_eV": -0.3}}, "shares_within_0.3_eV_of_the_valence_band_top_percent": {"I 5p": 97, "Hg 5d": 2, "the rest": 2}, "shares_within_0.3_eV_of_the_conduction_band_bottom_percent": {"I 5p": 45, "the rest": 55}, "shares_of_the_highest_filled_state_percent": {"I 5p": 96, "Hg 5d": 2, "the rest": 1}, "shares_of_the_lowest_empty_state_percent": {"I 5p": 39, "the rest": 61}}, "ground_state": {"method": "r²SCAN+rVV10", "program": "our DFT code", "energy_above_hull_meV_per_atom": 30, "magnetic_order": "none"}, "notes_on_the_results": {"notes": ["The highest energy at which Cs 5p holds most of the states is −7.25 eV, and the next band begins 1.05 eV above that.", "The rest of the states lies in shells that aren't named, such as most elements' outer s, or in no orbital, as between the atoms. At the conduction-band bottom it is so large that the named shells are a poor description. Most metals' empty p shells aren't projected on, so their neighbours' counts and shares take in part of that weight."]}, "run_times": {"this_property": ["Our DFT code, r²SCAN+rVV10 single point with density of states (10 atoms, 4×4×4 k-mesh, 448-point k-mesh for the density of states): 2.6 min on 16 vCPUs (Intel Xeon)."]}}